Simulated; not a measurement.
{"formula": "Sr4Se3", "space_group": "R-3m", "property": "one free layer's structure and bands, and the energy to peel it off the crystal", "method": {"name": "r²SCAN+rVV10", "program": "dft", "known_error": "In our tests its exfoliation energies lay within the wide scatter of measurements for three crystals and 35% under the one measurement for a fourth, and of gapless layers only graphene has been compared, whose work function it put 0.3 eV too low."}, "notes": ["The layer's values leave out spin–orbit coupling.", "The layer was relaxed with about 14 Å of vacuum between its images, keeping its symmetry, and wasn't tested for distortions or unstable vibrations. Its cell is converged to about 0.3% by its stress, with any steps made between relaxations in fixed cells.", "The space group and the ground state are the bulk crystal's, as are the sizes of the errors in the later notes, though their warnings about the method hold for the layer too."], "caution": "Some of these results are doubtful; see the notes after them.", "structure": {"free_layer": {"layer_group_in_its_standard_setting": "p-3m1", "cell": {"a": 4.354, "b": 4.354, "gamma": 120.0}, "columns": ["element", "x", "y", "height_Å"], "atoms": [["Sr", 0.0, 0.0, -5.512], ["Sr", 0.6667, 0.3333, -1.811], ["Sr", 0.3333, 0.6667, 1.811], ["Sr", 0.0, 0.0, 5.512], ["Se", 0.3333, 0.6667, -3.659], ["Se", 0.0, 0.0, 0.0], ["Se", 0.6667, 0.3333, 3.659]], "relaxed_in": "r²SCAN+rVV10"}, "bulk_crystal": {"cell": {"a": 4.385, "c": 43.295}, "sites": [["Sr", "6c", 0, 0, 0.1259], ["Sr", "6c", 0, 0, 0.375], ["Se", "3a", 0, 0, 0], ["Se", "6c", 0, 0, 0.2495]], "relaxed_in": "r²SCAN+rVV10", "starting_structure": "a calculated one from the Alexandria database"}}, "values": {"exfoliation_energy_meV_per_Å2": 71.3, "exfoliation_energy_meV_per_atom": 170, "layer_band_gap_eV": 0.0, "layer_states_at_fermi_level_per_eV_per_atom": 0.5, "layer_work_function_eV": 3.57, "layer_magnetic_order": "none", "layer_thickness_between_outermost_nuclei_Å": 11.02, "layer_strain_when_freed_percent": -0.7, "layer_spacing_in_the_crystal_Å": 14.43, "shortest_contact_between_layers_Å": 4.35}, "ground_state": {"method": "r²SCAN+rVV10", "program": "dft", "energy_above_hull_meV_per_atom": 45, "magnetic_order": "none"}, "notes_on_the_results": {"notes": ["Those differ slightly, which adds to the error of any difference between the runs, and can by itself fail a check.", "The shortest contact between the crystal's layers is Sr–Sr, which may be partly a chemical bond, unlike those in the van der Waals crystals of our tests."]}, "run_times": {"this_property": ["r²SCAN+rVV10 single point, 5 runs (7 atoms, 845 k-points): 9 to 32 s each on 16 vCPUs (AMD EPYC), summing to 89 s.", "r²SCAN+rVV10 single point, 2 runs (7 atoms, 169 k-points, cell with vacuum): 21 to 25 s each on 4 vCPUs (AMD EPYC).", "r²SCAN+rVV10 relaxation in a fixed cell, 3 runs (7 atoms, 169 k-points, cell with vacuum): from 32 s (4 steps) to 44 s (5 steps) on 16 vCPUs (AMD EPYC), summing to 2.0 min.", "r²SCAN+rVV10 single point with band energies (7 atoms, 169 k-points, bands at 77 k-points, cell with vacuum): 15 s on 16 vCPUs (AMD EPYC).", "Together these used 62 vCPU-minutes."]}}